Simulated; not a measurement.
{"formula": "HgGa4Sb4Te", "space_group": "R3m", "property": "surface energy and band edges", "of": {"face": "(1 0 -1 1)", "terminations": ["Te, with Ga at 0.18 Å beneath it as cut", "Ga, with Sb at 0.18 Å and Hg at 0.76 Å beneath it as cut"]}, "method": {"name": "r²SCAN+rVV10 on a slab", "program": "dft"}, "notes": ["The cut breaks 6.4 Ga–Sb (2.65 to 2.66 Å) and 2.5 Hg–Te (2.83 Å) bonds per nm², for the two new faces together.", "The slab's two sides differ, so its energy and stress are their means, and any pair of numbers is in the order of the terminations.", "The slab is bare and stoichiometric. A learned potential (PET-OMat) chose its cut.", "The values leave out spin–orbit coupling.", "The remaining notes are on the crystal's structure and ground state.", "Without spin–orbit coupling, a narrow gap in r²SCAN+rVV10 of a compound of Sb, Te, Hg or Tl can be too wide as well as too narrow.", "With spin–orbit coupling a gap in r²SCAN+rVV10 is usually too narrow, so it needn't be nearer the real one than the gap without."], "caution": "Some of these results are doubtful; see the notes after them.", "values": {"mean_surface_energy_J_per_m2": null, "ionisation_energy_eV": null, "electron_affinity_eV": null}, "structure": {"cell": {"a": 4.352, "c": 54.059}, "sites": [["Hg", "3a", 0, 0, 0], ["Ga", "3a", 0, 0, 0.196], ["Ga", "3a", 0, 0, 0.3993], ["Ga", "3a", 0, 0, 0.594], ["Ga", "3a", 0, 0, 0.7976], ["Sb", "3a", 0, 0, 0.0502], ["Sb", "3a", 0, 0, 0.245], ["Sb", "3a", 0, 0, 0.4483], ["Sb", "3a", 0, 0, 0.8466], ["Te", "3a", 0, 0, 0.6425]], "relaxed_in": "r²SCAN+rVV10", "starting_structure": "a calculated one, made by putting other elements into a structure from the Materials Project or the Crystallography Open Database and relaxing it with the learned potential PET-OMat", "slab": {"atoms": 50, "thickness_A": 18.8, "surface_cell": {"a": 4.35, "b": 18.19, "gamma": 96.9}}}, "ground_state": {"method": "r²SCAN+rVV10", "program": "dft", "energy_above_hull_meV_per_atom": 15, "magnetic_order": "none"}, "notes_on_the_results": {"notes": ["As cut, the slab seems to have an electric field inside, from a polar cut or from charge that passes between its sides, and it wasn't relaxed. Another termination of this face needn't have one. Such a field tilts a slab's levels, and makes its energy depend on its thickness. So its figures are unreliable, and none is given as a value."], "on_the_method": {"known_error": "None applies, since it gives no value."}}, "run_times": {"this_property": ["The learned potential PET-OMat, first guess at the structure, which DFT may not use (10 atoms): 8 s on 4 vCPUs (Intel Xeon).", "The learned potential PET-OMat, screening and relaxations of candidate slabs, 4 runs (at most 128 atoms): from 44 s (1 face) to 4.7 min (14 faces) on 16 vCPUs, summing to 7.9 min.", "r²SCAN+rVV10 relaxation in a fixed cell, 6 runs (cell with vacuum): from 52 s (50 atoms, 6 k-points, 4 steps) to 5.3 min (80 atoms, 6 k-points, 6 steps) on 16 vCPUs (AMD EPYC), summing to 15 min.", "r²SCAN+rVV10 relaxation in a fixed cell (50 atoms, 6 k-points, cell with vacuum, 5 steps): 6 s on one H100 GPU.", "r²SCAN+rVV10 single point, 21 runs: from 16 s (20 atoms, 15 k-points, cell with vacuum) to 11 min (100 atoms, 21 k-points, cell with vacuum) on 16 vCPUs (AMD EPYC), summing to 53 min.", "r²SCAN+rVV10 single point, 4 runs: from 51 s (10 atoms, 112 k-points) to 2.0 min (50 atoms, 7 k-points, cell with vacuum) on 4 vCPUs, summing to 4.6 min.", "r²SCAN+rVV10 single point (20 atoms, 416 k-points): 8 s on one H100 GPU.", "r²SCAN+rVV10 single point with band energies, 2 runs (80 atoms, cell with vacuum): 3.8 min (8 k-points, bands at 11 k-points) and 5.0 min (7 k-points, bands at 15 k-points) on 16 vCPUs (AMD EPYC).", "r²SCAN+rVV10 single point with band energies, 2 runs (10 atoms, bands at 1 k-point): 12 s (64 k-points) and 14 s (100 k-points) on 4 vCPUs (AMD EPYC).", "HSE06 single point with band energies, 2 runs (10 atoms, 64 k-points, bands at 3 k-points): 56 to 66 s each on 16 vCPUs.", "HSE06 single point, 2 runs (cell with vacuum): 8.5 min (20 atoms, 15 k-points) and 59 min (50 atoms, 3 k-points) on 16 vCPUs (AMD EPYC).", "HSE06 single point (50 atoms, 4 k-points, cell with vacuum): 49 min on 32 vCPUs (AMD EPYC).", "Together these used 68 vCPU-hours and 15 s of an H100.", "These runs were for 5 cuts of its faces together."]}}